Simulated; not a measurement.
{"formula": "Ag3ZnGa2", "space_group": "Pmmn", "property": "orbital make-up of the electronic states", "method": {"name": "r²SCAN, with Löwdin's projections of the states", "program": "our DFT code", "known_error": "In our tests on 61 crystals, our DFT code and VASP agreed within 0.05 eV on a centre and 1 point on a share nine times in ten, but another choice of orbitals often changes a share by 10 to 60% of itself, and typically moves a centre by 0.1 eV, or by 0.3 for an early metal's d and 0.7 for a metal's p."}, "notes": ["Our DFT code projects the states on free atoms' orbitals, made orthogonal by Löwdin's method, and our own script averages over energy, so counts and shares are approximate.", "A shell's centre is the mean energy of the middle 80% of its filled states, over all its element's atoms, and its marks are the means around their 10% and 90% points. Its count includes its share of the bonds, so a formally empty shell has one too.", "In our tests against measurement (in arXiv:1505.05245 and arXiv:2007.11150), r²SCAN put the d states of Zn and Cd 1.6 to 3.2 eV too high.", "Energies are from the Fermi level, and states are counted down to −12 eV, or −17 for Zn 3d, Ga 4s and Ga 4p. A shell may have gaps between its marks, so its centre is a mean and needn't be a level. Weight in a distant band can pull a mark far out, and the centre too.", "Densities of states are of both spins, and are converged to about 5%, except beside narrow peaks and in dips. Those at the Fermi level are averaged over about 0.1 eV, so beside a steep edge they take in its tail.", "The rest of the states lies in shells that aren't named, such as most elements' outer s, or in no orbital, as between the atoms. Most metals' empty p shells aren't projected on, so their neighbours' counts and shares take in part of that weight."], "values": {"filled_shells": {"Ag 4d": {"electrons_per_atom": 9.8, "centre_eV": -5.32, "lower_mark_eV": -6.6, "upper_mark_eV": -4.0}, "Zn 3d": {"electrons_per_atom": 10.0, "centre_eV": -7.74, "lower_mark_eV": -8.0, "upper_mark_eV": -7.0}, "Ga 4s": {"electrons_per_atom": 1.4, "centre_eV": -6.17, "lower_mark_eV": -9.6, "upper_mark_eV": -1.3}, "Ga 4p": {"electrons_per_atom": 2.5, "centre_eV": -3.84, "lower_mark_eV": -8.0, "upper_mark_eV": -0.6}}, "states_at_the_fermi_level_per_eV_per_atom": 0.27, "mean_states_per_eV_per_atom_in_ranges_from_the_fermi_level": {"−1.5 to 0 eV": 0.3, "−0.3 to 0 eV": 0.27, "0 to 0.3 eV": 0.26, "0 to 1.5 eV": 0.25}, "shares_at_the_fermi_level_percent": {"Ga 4p": 45, "Ga 4s": 13, "Ag 4d": 9, "the rest": 33}, "states_at_the_fermi_level_per_eV_per_atom_of_its_element": {"Ag 4d": 0.05, "Zn 3d": 0.007, "Ga 4s": 0.1, "Ga 4p": 0.36}}, "structure": {"origin_choice": 2, "cell": {"a": 4.773, "b": 8.717, "c": 4.763}, "sites": [["Ag", "2a", 0.25, 0.25, 0.1027], ["Ag", "4e", 0.25, 0.5855, 0.0958], ["Zn", "2b", 0.25, 0.75, 0.5943], ["Ga", "4e", 0.25, 0.0825, 0.5933]], "relaxed_in": "r²SCAN", "starting_structure": "a calculated one from the Alexandria database"}, "ground_state": {"method": "r²SCAN", "program": "our DFT code", "energy_above_hull_meV_per_atom": 39, "magnetic_order": "none"}, "notes_on_the_results": {"notes": ["Within 1.5 eV of the Fermi level the density of states, per eV and atom and averaged over about 0.1 eV, is highest (0.33) at −1.40 eV. Within 1.5 eV of the Fermi level it is lowest (0.22) at +0.90 eV."]}, "run_times": {"this_property": ["Our DFT code, r²SCAN single point with density of states (12 atoms, 256 k-points, 1,568-point k-mesh for the density of states): 39 s on 16 vCPUs (AMD EPYC)."]}}